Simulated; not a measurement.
{"formula": "Ba3SrMg", "space_group": "Pm-3m", "property": "relaxed structure and formation energy", "method": {"name": "r²SCAN", "program": "dft", "known_error": "On alloys and other crystals with few anions or none in our tests, it missed measured formation enthalpies by 0.05 eV per atom and volumes by 1.5% on average. Its competing phases and elements may have used any of our builds. Put on one zero, their energies agreed within 0.13 meV per atom in nine of ten, but about one magnetic run in fifty ended in another state."}, "notes": ["A learned potential took the relaxation's first steps, and DFT finished it. No distortion of lower symmetry was looked for, except any that an order of spins or orbitals brings, so the crystal may be unstable against one.", "The hull is built from a list of measured and predicted phases of these elements, in the same method. Most of those were relaxed by a learned potential and then loosely by DFT, which in a few left the potential's cell as it was.", "The states at the Fermi level are averaged over about 0.1 eV.", "A label such as Ba1 counts that element's sites, in the structure's order.", "The formation energy is relative to bcc Ba, fcc Sr (ferromagnetic in r²SCAN, unlike the real metal; the moments lower that metal by about 8 meV per Sr atom) and hcp Mg."], "caution": "Some of these results are doubtful; see the notes after them.", "values": {"formation_energy_eV_per_atom": 0.036, "energy_above_hull_meV_per_atom": 85, "cohesive_energy_eV_per_atom": 1.89, "band_gap_eV": 0.0, "states_at_fermi_level_per_eV_per_atom": 0.94, "unenhanced_sommerfeld_coefficient_mJ_per_K2_per_mol_of_atoms": 2.22, "density_g_per_cm3": 3.24, "volume_Å3_per_atom": 53.64, "magnetic_order": "ferrimagnetic", "kind_of_order_is_decided_in_this_method": true, "net_moment_μB_per_formula_unit": 0.03, "dimensions_of_bonding": 3, "is_polar": false, "nearest_neighbours_Å": {"Ba–Mg": 3.9, "Ba–Ba": 4.13, "Ba–Sr": 4.2}, "neighbours": {"Ba1": "8 Ba at 4.48 Å and 6 Sr at 4.65 Å", "Ba2": "3 Mg at 3.90 Å, 4 Ba (3 at 4.13 and 1 at 4.48 Å) and 3 Sr at 4.20 Å", "Sr": "10 Ba (8 at 4.20 and 2 at 4.65 Å) and 4 Mg at 4.65 Å", "Mg": "8 Ba at 3.90 Å [distorted cube]"}, "lowest_mixture_of_other_formulas": [{"formula": "Ba13Sr2", "space_group": "P-1", "share_of_atoms": 0.692, "formation_energy_eV_per_atom": -0.022, "structure_is_from": "Alexandria"}, {"formula": "SrMg2", "space_group": "P6_3/mmc", "share_of_atoms": 0.3, "formation_energy_eV_per_atom": -0.111, "structure_is_from": "the Materials Project"}, {"formula": "BaSr17", "space_group": "C2/m", "share_of_atoms": 0.008, "formation_energy_eV_per_atom": -0.006, "structure_is_by_analogy": true}], "energy_above_that_mixture_meV_per_atom": 85}, "structure": {"cell": {"a": 9.301}, "sites": [["Ba", "1a", 0, 0, 0], ["Ba", "8g", 0.2781, 0.2781, 0.2781], ["Sr", "3d", 0.5, 0, 0], ["Mg", "3c", 0, 0.5, 0.5]], "relaxed_in": "r²SCAN", "before_relaxation": {"source": "a calculated one from the Alexandria database", "space_group": "Pm-3m", "cell": {"a": 9.253}, "sites": [["Ba", "1a", 0, 0, 0], ["Ba", "8g", 0.2766, 0.2766, 0.2766], ["Sr", "3d", 0.5, 0, 0], ["Mg", "3c", 0, 0.5, 0.5]]}}, "notes_on_the_results": {"notes": ["Another structure of this formula, one from Alexandria in space group C2/m, lies 61 meV per atom below the crystal. That structure has a formation energy of −0.024 eV per atom and 55.1 Å³ per atom, and is listed with 10 atoms in its primitive cell. On its own mesh of k-points, that structure's gap is zero in r²SCAN.", "DFT often gives a metal weak moments that the real one lacks, so this one's may not be real.", "In its magnetic order, a distortion strains the crystal by up to 0.3% and shifts atoms by up to 0.04 Å, which is averaged out in the structure that is given."]}, "run_times": {"relaxation_and_ground_state": ["The learned potential PET-MAD, first guess at the structure, which DFT may not use (15 atoms): 14 s on 4 vCPUs (AMD EPYC).", "r²SCAN single point, 3 runs (15 atoms): from 17 s (54 k-points, light settings) to 83 s (3×3×3 k-mesh, spin-polarised) on 4 vCPUs (Intel Xeon), summing to 2.8 min.", "r²SCAN single point, 7 runs (spin-polarised, light settings): from 20 s (15 atoms, 108 k-points) to 9.1 min (60 atoms, 32 k-points) on 16 vCPUs (Intel Xeon), summing to 23 min.", "r²SCAN relaxation, 9 runs (spin-polarised): from 33 s (15 atoms, 108 k-points, 2 steps) to 28 min (60 atoms, 16 k-points, 7 steps) on 16 vCPUs, summing to 86 min.", "r²SCAN single point with band energies (60 atoms, 32 k-points, bands at 25 k-points, spin-polarised): 12 min on 16 vCPUs (Intel Xeon).", "Together these used 32 vCPU-hours."]}}